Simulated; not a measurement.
{"material": "ErSi on AlSb(110)", "family": "semiconductors under one contact", "design": {"semiconductor": "AlSb", "face": "(110)", "contact": "ErSi"}, "name": "ErSi on AlSb(110)", "semiconductor": "AlSb", "semiconductor_face": "(110)", "contact": "ErSi", "contact_structure": "CrB type", "contact_space_group": "Cmcm", "spin": "none, so any magnetic order is left out", "terminating_element": null, "segregated_element": null, "method": "Periodic cells of alternating semiconductor and contact, each with two interfaces and its own orientation of the contact, which takes the strain. The learned potential PET-MAD chose each cell's endings and arrangement. Our DFT code then relaxed all but the semiconductor's middle in r²SCAN (PAW, 480 eV). A barrier joins r²SCAN's Fermi level to the bulk's HSE06 band edges through the electrostatic potential in that middle, with spin–orbit coupling in the valence edge. It and the interface energy are means of the cell's two interfaces. The interface energy is against the bulk semiconductor and the strained contact, whose strain energy is the learned potential's, at the chemical potentials given, which are in the middle of any range that is left free, and against the pure element for any added atoms. That with no reservoir has each cell at the potentials that favour it least, of those that the two crystals allow. A relaxation has settled once its forces are under 0.12 eV/Å and the next step promises under 0.03 eV, or once they are under 0.35 eV/Å and two steps have gained under 0.03 eV.", "check_against_measurements": {"summary": "The calculated electron barriers were compared with 84 published values, for cleanly laid metals and a few silicides on 16 semiconductors, and their difference between two semiconductors under one contact was 0.42 eV off (root mean square), or 0.38 eV without two partly finished cases. Diamond, SiC, GaN and ZnO were then set aside, as their barriers had been 0.6 to 1.2 eV off in separate checks of changing the contact, and on the other eleven it was 0.30 eV off, against 0.58 eV for predicting none, with barriers that were 0.16 eV too low on average, and nearly 0.4 eV on ZnS, ZnTe and CdTe. The difference between two contacts on one III–V crystal was worse than predicting none, and so was that between two nitrides or other such compounds on Si or Ge. On Ge, counting a later comparison, six of the seven contacts that were calculated under 0.35 eV measure 0.49 to 0.60. The ordered alloys, InAs, GaSb, AlSb, AlP, BP, BAs, BeTe, CdSe, the polar faces of CdS, compound contacts on any of these but Si and Ge, hole barriers, interface energies and the effect of changing the face are unchecked.", "properties": {"electron barrier": {"bar": "missed, with an error in a change of 0.42 eV, against a bar of 0.40 and 1.50 for predicting no change, once two partly finished cases are counted", "least_change_taken_as_resolved": "0.45 eV"}}, "failed": {"a barrier's change between two contacts on one III–V crystal": "an error in a change of 0.22 eV, against a bar of 0.40 and 0.17 for predicting no change", "a barrier's change between two nitrides or other such compounds on Si or Ge": "an error in a change of 0.36 eV, against a bar of 0.40 and 0.26 for predicting no change"}}, "known_limit": "Where our DFT code holds a lanthanide's 4f shell in the core, it uses pslibrary's PAW files with an added f projector. That projector was set by agreement with VASP, so a repeat in VASP isn't wholly independent.", "notes": ["the 4f electrons of Er are held in the core, as for a trivalent atom", "every interface is clean and at 0 K; the search lets the outer 3 to 4 Å of each crystal mix, which for a reactive metal can take up most or all of the contact, as that may be only 11 Å thick", "the search is short and can miss the lowest arrangement, and the barriers have no image lowering or band bending", "the k-mesh is shifted to leave out the zone's centre, so states at a band's very edge aren't sampled; a negative barrier means that the Fermi level lies in the band, and its size is rough", "VASP supplied the band edges' small steps from the k-mesh to the true extrema, and the spin–orbit shift", "the learned potential was given Y in place of Er"], "caution": "Some of these results are doubtful; see the notes after them.", "electron_barrier_eV": 0.81, "hole_barrier_eV": 0.76, "hse06_band_gap_eV": 1.57, "interface_energy_J_per_m2": 0.49, "interface_energy_with_no_reservoir_J_per_m2": 1.22, "values_are": "means over the cells", "cells_without_a_result": 0, "barrier_standard_error_eV": 0.12, "barrier_standard_error_is": "from the difference between a cell's two interfaces", "chemical_potentials_against_the_elements_eV": {"Al": -0.27, "Sb": -0.27, "Er": -0.9, "Si": -0.9}, "cells": [{"contact_face": "(021)", "contact_strains_percent": [3.6, -4.0], "area_angstrom2": 108.0, "formula": "Al46Er42Sb48Si32", "electron_barrier_eV": 0.9, "hole_barrier_eV": 0.67, "interface_energy_J_per_m2": 0.57, "rough_electron_barriers_at_the_semiconductors_upper_and_lower_faces_from_the_field_in_its_middle_eV": [1.24, 0.56], "k_mesh": [4, 2, 1], "largest_force_eV_per_angstrom": 0.048, "relaxation_settled": true, "thickest_mixed_layer_angstrom": 1.9, "contact_atoms": 74, "contact_atoms_over_3.6_angstrom_from_the_semiconductors": 52, "structure_from_the_learned_potential": {"lattice_angstrom": [[8.74, 0.0, 0.0], [0.0, 12.361, 0.0], [-2.203, -4.413, 40.908]], "species": ["Er", "Er", "Er", "Er", "Er", "Er", "Er", "Er", "Si", "Si", "Si", "Si", "Si", "Si", "Si", "Si", "Er", "Er", "Er", "Er", "Er", "Er", "Er", "Er", "Al", "Al", "Sb", "Sb", "Sb", "Sb", "Al", "Al", "Er", "Er", "Sb", "Sb", "Al", "Al", "Al", "Al", "Sb", "Sb", "Sb", "Al", "Al", "Sb", "Sb", "Sb", "Al", "Al", "Al", "Al", "Al", "Al", "Sb", "Sb", "Sb", "Sb", "Al", "Al", "Al", "Al", "Sb", "Sb", "Sb", "Sb", "Al", "Al", "Al", "Al", "Sb", "Sb", "Sb", "Sb", "Al", "Al", "Al", "Al", "Sb", "Sb", "Sb", "Sb", "Al", "Al", "Al", "Al", "Sb", "Sb", "Sb", "Sb", "Al", "Al", "Al", "Al", "Sb", "Sb", "Sb", "Sb", "Sb", "Sb", "Sb", "Sb", "Al", "Al", "Al", "Al", "Al", "Al", "Sb", "Sb", "Al", "Al", "Sb", "Sb", "Sb", "Sb", "Al", "Al", "Sb", "Sb", "Er", "Er", "Er", "Er", "Er", "Er", "Er", "Er", "Si", "Si", "Si", "Si", "Si", "Si", "Si", "Si", "Er", "Er", "Er", "Er", "Er", "Er", "Er", "Er", "Si", "Si", "Si", "Si", "Si", "Si", "Si", "Si", "Er", "Er", "Er", "Er", "Er", "Er", "Er", "Er", "Si", "Si", "Si", "Si", "Si", "Si", "Si", "Si"], "cartesian_positions_angstrom": [[2.195, 4.941, -17.782], [6.565, 4.942, -17.76], [8.748, 11.148, -17.71], [4.383, 11.147, -17.71], [4.39, 7.76, -17.646], [8.736, 7.759, -17.646], [6.563, 1.544, -17.595], [2.193, 1.547, -17.589], [2.193, 9.352, -16.507], [6.562, 9.343, -16.458], [4.401, 3.113, -16.417], [8.724, 3.113, -16.417], [4.4, 5.47, -15.831], [8.728, 5.471, -15.83], [6.565, 11.635, -15.669], [2.195, 11.611, -15.59], [2.194, 6.988, -14.833], [6.563, 7.005, -14.677], [2.192, 3.738, -14.596], [0.048, 9.737, -14.483], [4.337, 9.735, -14.481], [4.375, 0.874, -14.474], [0.015, 0.872, -14.475], [6.562, 3.733, -14.435], [0.128, 5.554, -13.085], [4.261, 5.548, -13.083], [6.565, 9.088, -12.399], [2.194, 1.844, -12.337], [2.196, 8.267, -12.236], [6.562, 1.534, -12.186], [7.972, 11.522, -12.098], [5.151, 11.521, -12.098], [2.194, 11.285, -12.024], [6.564, 6.323, -11.078], [4.322, 4.657, -9.988], [0.061, 4.652, -9.987], [2.192, 3.054, -10.005], [6.56, 3.052, -9.933], [2.197, 9.133, -9.718], [6.565, 9.476, -9.709], [0.102, 10.87, -9.604], [4.29, 10.87, -9.602], [6.557, 7.627, -7.735], [4.365, 6.065, -7.694], [0.005, 6.064, -7.695], [2.187, 1.651, -7.703], [6.557, 1.604, -7.681], [2.186, 7.606, -7.593], [4.352, 0.127, -7.529], [0.02, 0.125, -7.531], [2.185, 3.09, -5.463], [2.185, 9.27, -5.463], [6.555, 3.09, -5.463], [6.555, 9.27, -5.463], [0.0, 10.816, -5.463], [0.0, 4.635, -5.463], [4.37, 10.816, -5.463], [4.37, 4.635, -5.463], [4.37, 6.18, -3.278], [4.37, 0.0, -3.278], [0.0, 6.18, -3.278], [0.0, 0.0, -3.278], [2.185, 1.545, -3.278], [2.185, 7.725, -3.278], [6.555, 1.545, -3.278], [6.555, 7.725, -3.278], [6.555, 9.27, -1.092], [6.555, 3.09, -1.092], [2.185, 9.27, -1.092], [2.185, 3.09, -1.092], [4.37, 4.635, -1.092], [4.37, 10.816, -1.092], [0.0, 4.635, -1.092], [0.0, 10.816, -1.092], [0.0, 0.0, 1.092], [0.0, 6.18, 1.092], [4.37, 0.0, 1.092], [4.37, 6.18, 1.092], [6.555, 7.725, 1.092], [6.555, 1.545, 1.092], [2.185, 7.725, 1.092], [2.185, 1.545, 1.092], [2.185, 3.09, 3.278], [2.185, 9.27, 3.278], [6.555, 3.09, 3.278], [6.555, 9.27, 3.278], [0.0, 10.816, 3.278], [0.0, 4.635, 3.278], [4.37, 10.816, 3.278], [4.37, 4.635, 3.278], [4.37, 6.18, 5.463], [4.37, 0.0, 5.463], [0.0, 6.18, 5.463], [0.0, 0.0, 5.463], [2.185, 1.545, 5.463], [2.185, 7.725, 5.463], [6.555, 1.545, 5.463], [6.555, 7.725, 5.463], [8.737, 10.704, 7.59], [4.368, 10.705, 7.591], [4.371, 4.684, 7.622], [8.742, 4.685, 7.622], [6.555, 3.124, 7.63], [2.184, 3.124, 7.63], [6.55, 9.179, 7.772], [2.181, 9.181, 7.771], [4.366, 6.454, 9.647], [8.735, 6.454, 9.647], [2.183, 1.389, 9.677], [6.553, 1.389, 9.677], [4.367, 12.249, 9.724], [8.737, 12.249, 9.724], [6.553, 7.921, 10.223], [2.183, 7.921, 10.221], [4.361, 4.546, 11.443], [8.731, 4.546, 11.443], [2.175, 2.988, 11.795], [6.545, 2.988, 11.795], [4.36, 11.036, 12.136], [8.73, 11.035, 12.136], [6.548, 0.415, 13.649], [2.177, 0.415, 13.648], [2.178, 9.449, 13.648], [6.548, 9.449, 13.648], [8.731, 6.612, 13.728], [4.361, 6.611, 13.728], [4.362, 3.234, 14.046], [8.732, 3.234, 14.046], [6.544, 4.87, 15.037], [2.174, 4.87, 15.036], [8.732, 10.95, 15.082], [4.362, 10.95, 15.082], [2.177, 7.193, 15.615], [6.547, 7.193, 15.615], [8.734, 0.901, 15.721], [4.364, 0.901, 15.721], [4.363, 8.71, 16.842], [8.733, 8.711, 16.842], [2.177, 2.535, 16.898], [6.548, 2.535, 16.898], [6.547, 11.484, 16.97], [2.176, 11.484, 16.97], [8.731, 5.362, 17.002], [4.361, 5.362, 17.002], [4.361, 0.719, 18.174], [8.731, 0.719, 18.175], [6.545, 6.937, 18.156], [2.175, 6.937, 18.156], [4.363, 3.06, 18.834], [8.733, 3.062, 18.837], [6.548, 9.242, 18.859], [2.178, 9.242, 18.859], [4.363, 10.807, 20.036], [8.733, 10.808, 20.043], [6.546, 4.64, 20.019], [2.179, 4.64, 20.019], [4.36, 7.428, 20.129], [8.731, 7.433, 20.129], [6.546, 1.238, 20.132], [2.175, 1.238, 20.132], [4.36, 2.823, 21.3], [8.73, 2.827, 21.306], [6.545, 8.983, 21.324], [2.175, 8.983, 21.324], [4.362, 5.161, 21.979], [8.732, 5.175, 21.965], [6.541, 11.302, 21.995], [2.183, 11.303, 21.995]]}, "structure_relaxed_in_r2scan": {"lattice_angstrom": [[8.74, 0.0, 0.0], [0.0, 12.361, 0.0], [-2.199, -4.279, 40.738]], "species": ["Er", "Er", "Er", "Er", "Er", "Er", "Er", "Er", "Si", "Si", "Si", "Si", "Si", "Si", "Si", "Si", "Er", "Er", "Er", "Er", "Er", "Er", "Er", "Er", "Al", "Al", "Sb", "Sb", "Sb", "Sb", "Al", "Al", "Er", "Er", "Sb", "Sb", "Al", "Al", "Al", "Al", "Sb", "Sb", "Sb", "Al", "Al", "Sb", "Sb", "Sb", "Al", "Al", "Al", "Al", "Al", "Al", "Sb", "Sb", "Sb", "Sb", "Al", "Al", "Al", "Al", "Sb", "Sb", "Sb", "Sb", "Al", "Al", "Al", "Al", "Sb", "Sb", "Sb", "Sb", "Al", "Al", "Al", "Al", "Sb", "Sb", "Sb", "Sb", "Al", "Al", "Al", "Al", "Sb", "Sb", "Sb", "Sb", "Al", "Al", "Al", "Al", "Sb", "Sb", "Sb", "Sb", "Sb", "Sb", "Sb", "Sb", "Al", "Al", "Al", "Al", "Al", "Al", "Sb", "Sb", "Al", "Al", "Sb", "Sb", "Sb", "Sb", "Al", "Al", "Sb", "Sb", "Er", "Er", "Er", "Er", "Er", "Er", "Er", "Er", "Si", "Si", "Si", "Si", "Si", "Si", "Si", "Si", "Er", "Er", "Er", "Er", "Er", "Er", "Er", "Er", "Si", "Si", "Si", "Si", "Si", "Si", "Si", "Si", "Er", "Er", "Er", "Er", "Er", "Er", "Er", "Er", "Si", "Si", "Si", "Si", "Si", "Si", "Si", "Si"], "cartesian_positions_angstrom": [[2.194, 4.868, -17.72], [6.564, 4.853, -17.724], [8.737, 11.085, -17.63], [4.392, 11.085, -17.631], [4.395, 7.732, -17.56], [8.733, 7.732, -17.559], [6.564, 1.491, -17.535], [2.194, 1.485, -17.527], [2.194, 9.303, -16.435], [6.564, 9.315, -16.374], [4.398, 3.061, -16.375], [8.73, 3.061, -16.375], [4.405, 5.424, -15.813], [8.723, 5.425, -15.812], [6.564, 11.623, -15.606], [2.194, 11.587, -15.535], [2.195, 6.943, -14.833], [6.563, 6.969, -14.665], [2.194, 3.706, -14.614], [0.063, 9.721, -14.457], [4.324, 9.721, -14.457], [4.357, 0.856, -14.498], [0.031, 0.855, -14.498], [6.564, 3.684, -14.504], [0.093, 5.543, -13.177], [4.295, 5.539, -13.179], [6.564, 9.109, -12.405], [2.192, 1.818, -12.354], [2.194, 8.322, -12.297], [6.563, 1.501, -12.214], [7.998, 11.525, -12.143], [5.128, 11.525, -12.143], [2.193, 11.287, -12.142], [6.561, 6.268, -11.255], [4.352, 4.669, -10.013], [0.031, 4.668, -10.013], [2.192, 3.079, -10.045], [6.561, 3.033, -9.942], [2.191, 9.15, -9.774], [6.562, 9.424, -9.703], [0.087, 10.864, -9.638], [4.296, 10.864, -9.638], [6.558, 7.644, -7.688], [4.376, 6.07, -7.711], [0.001, 6.07, -7.711], [2.188, 1.68, -7.714], [6.558, 1.597, -7.677], [2.188, 7.627, -7.624], [4.338, 0.12, -7.558], [0.038, 0.12, -7.558], [2.185, 3.09, -5.463], [2.185, 9.27, -5.463], [6.555, 3.09, -5.463], [6.555, 9.27, -5.463], [0.0, 10.816, -5.463], [0.0, 4.635, -5.463], [4.37, 10.816, -5.463], [4.37, 4.635, -5.463], [4.37, 6.18, -3.278], [4.37, 0.0, -3.278], [0.0, 6.18, -3.278], [0.0, 0.0, -3.278], [2.185, 1.545, -3.278], [2.185, 7.725, -3.278], [6.555, 1.545, -3.278], [6.555, 7.725, -3.278], [6.555, 9.27, -1.092], [6.555, 3.09, -1.092], [2.185, 9.27, -1.092], [2.185, 3.09, -1.092], [4.37, 4.635, -1.092], [4.37, 10.816, -1.092], [0.0, 4.635, -1.092], [0.0, 10.816, -1.092], [0.0, 0.0, 1.092], [0.0, 6.18, 1.092], [4.37, 0.0, 1.092], [4.37, 6.18, 1.092], [6.555, 7.725, 1.092], [6.555, 1.545, 1.092], [2.185, 7.725, 1.092], [2.185, 1.545, 1.092], [2.185, 3.09, 3.278], [2.185, 9.27, 3.278], [6.555, 3.09, 3.278], [6.555, 9.27, 3.278], [0.0, 10.816, 3.278], [0.0, 4.635, 3.278], [4.37, 10.816, 3.278], [4.37, 4.635, 3.278], [4.37, 6.18, 5.463], [4.37, 0.0, 5.463], [0.0, 6.18, 5.463], [0.0, 0.0, 5.463], [2.185, 1.545, 5.463], [2.185, 7.725, 5.463], [6.555, 1.545, 5.463], [6.555, 7.725, 5.463], [8.739, 10.716, 7.611], [4.368, 10.715, 7.608], [4.369, 4.669, 7.614], [8.739, 4.67, 7.614], [6.554, 3.115, 7.636], [2.184, 3.115, 7.636], [6.554, 9.182, 7.781], [2.184, 9.181, 7.781], [4.368, 6.423, 9.648], [8.738, 6.424, 9.647], [2.183, 1.401, 9.701], [6.552, 1.401, 9.701], [4.368, 12.25, 9.776], [8.738, 12.253, 9.779], [6.552, 7.888, 10.203], [2.184, 7.888, 10.203], [4.366, 4.521, 11.475], [8.736, 4.524, 11.475], [2.18, 2.97, 11.839], [6.552, 2.97, 11.839], [4.366, 11.005, 12.203], [8.736, 11.002, 12.208], [6.549, 0.406, 13.68], [2.183, 0.406, 13.68], [2.183, 9.471, 13.729], [6.549, 9.471, 13.729], [8.736, 6.586, 13.758], [4.366, 6.586, 13.752], [4.366, 3.258, 14.078], [8.736, 3.255, 14.074], [6.551, 4.866, 15.046], [2.18, 4.866, 15.046], [8.736, 10.918, 15.155], [4.366, 10.918, 15.157], [2.179, 7.211, 15.599], [6.552, 7.211, 15.599], [8.736, 0.94, 15.679], [4.366, 0.937, 15.683], [4.365, 8.69, 16.842], [8.736, 8.69, 16.844], [2.179, 2.561, 16.91], [6.552, 2.561, 16.91], [6.55, 11.502, 16.944], [2.182, 11.502, 16.944], [8.736, 5.397, 16.989], [4.365, 5.394, 16.984], [4.366, 0.742, 18.154], [8.736, 0.743, 18.151], [6.547, 6.927, 18.174], [2.183, 6.927, 18.174], [4.365, 3.09, 18.8], [8.736, 3.091, 18.803], [6.548, 9.262, 18.806], [2.182, 9.262, 18.806], [4.365, 10.837, 19.989], [8.736, 10.832, 19.986], [6.548, 4.668, 19.976], [2.182, 4.668, 19.976], [4.365, 7.492, 20.068], [8.735, 7.494, 20.07], [6.559, 1.29, 20.074], [2.172, 1.29, 20.074], [4.365, 2.871, 21.247], [8.735, 2.885, 21.265], [6.553, 9.042, 21.258], [2.178, 9.042, 21.258], [4.365, 5.241, 21.869], [8.736, 5.263, 21.86], [6.551, 11.373, 21.874], [2.18, 11.373, 21.874]]}}, {"contact_face": "(010)", "contact_strains_percent": [3.3, -6.7], "area_angstrom2": 108.0, "formula": "Al49Er38Sb54Si28", "electron_barrier_eV": 0.7, "hole_barrier_eV": 0.88, "interface_energy_J_per_m2": 0.36, "rough_electron_barriers_at_the_semiconductors_upper_and_lower_faces_from_the_field_in_its_middle_eV": [0.79, 0.6], "k_mesh": [4, 2, 1], "largest_force_eV_per_angstrom": 0.037, "relaxation_settled": true, "thickest_mixed_layer_angstrom": 2.7, "contact_atoms": 66, "contact_atoms_over_3.6_angstrom_from_the_semiconductors": 37, "structure_from_the_learned_potential": {"lattice_angstrom": [[8.74, 0.0, 0.0], [0.0, 12.361, 0.0], [-0.657, -4.368, 41.354]], "species": ["Si", "Si", "Si", "Si", "Si", "Si", "Si", "Er", "Er", "Er", "Er", "Er", "Er", "Er", "Sb", "Er", "Sb", "Er", "Er", "Er", "Sb", "Al", "Sb", "Sb", "Er", "Al", "Al", "Sb", "Sb", "Al", "Sb", "Sb", "Al", "Sb", "Sb", "Al", "Sb", "Sb", "Al", "Al", "Al", "Al", "Al", "Al", "Al", "Sb", "Sb", "Sb", "Sb", "Al", "Al", "Al", "Al", "Sb", "Sb", "Sb", "Sb", "Al", "Al", "Al", "Al", "Sb", "Sb", "Sb", "Sb", "Al", "Al", "Al", "Al", "Sb", "Sb", "Sb", "Sb", "Al", "Al", "Al", "Al", "Sb", "Sb", "Sb", "Sb", "Al", "Al", "Al", "Al", "Sb", "Sb", "Sb", "Sb", "Sb", "Al", "Al", "Sb", "Al", "Sb", "Al", "Sb", "Al", "Sb", "Sb", "Al", "Al", "Sb", "Al", "Sb", "Sb", "Al", "Sb", "Al", "Al", "Sb", "Al", "Sb", "Al", "Er", "Er", "Sb", "Sb", "Sb", "Al", "Sb", "Er", "Er", "Er", "Sb", "Al", "Al", "Er", "Er", "Er", "Er", "Er", "Er", "Er", "Si", "Si", "Si", "Si", "Si", "Si", "Si", "Si", "Si", "Si", "Si", "Si", "Si", "Si", "Er", "Er", "Er", "Er", "Er", "Er", "Er", "Er", "Er", "Er", "Er", "Er", "Er", "Er", "Si", "Si", "Si", "Si", "Si", "Si", "Si"], "cartesian_positions_angstrom": [[8.296, 0.524, -16.203], [5.858, 7.592, -16.16], [2.073, 5.912, -16.155], [3.371, 2.358, -15.993], [0.877, 9.418, -16.025], [7.101, 4.171, -15.988], [4.604, 11.164, -15.913], [2.064, 12.056, -15.389], [4.547, 5.008, -15.336], [7.075, 10.206, -15.339], [0.788, 3.068, -15.235], [5.918, 1.493, -15.21], [3.376, 8.468, -15.182], [8.388, 6.806, -15.124], [1.291, 4.836, -12.858], [4.708, 11.064, -12.758], [6.683, 8.284, -12.66], [3.547, 2.801, -12.673], [0.492, 10.037, -12.572], [6.867, 4.723, -12.591], [2.025, 0.276, -12.542], [3.876, 6.002, -12.526], [2.885, 8.416, -12.133], [6.355, 1.535, -12.113], [0.257, 1.476, -10.511], [6.65, 9.249, -10.01], [2.226, 3.509, -10.033], [4.455, 5.003, -9.968], [8.482, 4.676, -9.881], [6.262, 3.048, -9.809], [4.55, 10.899, -9.747], [0.08, 10.815, -9.661], [2.402, 9.386, -9.661], [2.237, 1.674, -7.771], [6.577, 7.782, -7.721], [8.659, 6.147, -7.64], [2.138, 7.665, -7.652], [6.558, 1.518, -7.64], [4.361, 12.375, -7.612], [4.394, 6.276, -7.573], [0.096, 0.052, -7.531], [2.185, 3.09, -5.463], [2.185, 9.27, -5.463], [6.555, 3.09, -5.463], [6.555, 9.27, -5.463], [0.0, 10.816, -5.463], [0.0, 4.635, -5.463], [4.37, 10.816, -5.463], [4.37, 4.635, -5.463], [4.37, 6.18, -3.278], [4.37, 0.0, -3.278], [0.0, 6.18, -3.278], [0.0, 0.0, -3.278], [2.185, 1.545, -3.278], [2.185, 7.725, -3.278], [6.555, 1.545, -3.278], [6.555, 7.725, -3.278], [6.555, 9.27, -1.092], [6.555, 3.09, -1.092], [2.185, 9.27, -1.092], [2.185, 3.09, -1.092], [4.37, 4.635, -1.092], [4.37, 10.816, -1.092], [0.0, 4.635, -1.092], [0.0, 10.816, -1.092], [0.0, 0.0, 1.092], [0.0, 6.18, 1.092], [4.37, 0.0, 1.092], [4.37, 6.18, 1.092], [6.555, 7.725, 1.092], [6.555, 1.545, 1.092], [2.185, 7.725, 1.092], [2.185, 1.545, 1.092], [2.185, 3.09, 3.278], [2.185, 9.27, 3.278], [6.555, 3.09, 3.278], [6.555, 9.27, 3.278], [0.0, 10.816, 3.278], [0.0, 4.635, 3.278], [4.37, 10.816, 3.278], [4.37, 4.635, 3.278], [4.37, 6.18, 5.463], [4.37, 0.0, 5.463], [0.0, 6.18, 5.463], [0.0, 0.0, 5.463], [2.185, 1.545, 5.463], [2.185, 7.725, 5.463], [6.555, 1.545, 5.463], [6.555, 7.725, 5.463], [8.736, 10.708, 7.528], [2.211, 3.15, 7.587], [6.56, 3.148, 7.601], [4.394, 4.658, 7.629], [6.513, 9.236, 7.663], [4.349, 10.8, 7.702], [2.202, 9.203, 7.698], [0.019, 4.682, 7.71], [8.694, 0.086, 9.494], [2.164, 1.534, 9.694], [6.535, 1.59, 9.75], [4.378, 0.032, 9.854], [4.286, 6.076, 9.886], [6.509, 7.664, 9.929], [0.014, 6.189, 9.955], [2.205, 7.747, 9.991], [0.088, 10.836, 11.509], [2.005, 2.983, 11.9], [4.28, 4.343, 11.983], [6.577, 9.499, 11.984], [3.822, 8.567, 12.04], [8.577, 4.6, 12.197], [6.473, 2.673, 12.22], [4.43, 11.21, 12.311], [8.031, 0.492, 13.045], [5.935, 6.569, 13.118], [1.788, 10.565, 13.973], [1.763, 1.444, 14.059], [8.101, 8.471, 14.229], [3.182, 7.704, 14.52], [8.698, 5.868, 14.705], [5.003, 2.167, 14.835], [2.854, 4.437, 14.926], [7.911, 2.807, 15.06], [5.398, 9.861, 15.094], [8.162, 11.716, 15.471], [3.796, 12.365, 15.85], [6.293, 5.492, 15.937], [1.4, 1.405, 17.408], [7.767, 8.58, 17.422], [3.96, 6.854, 17.475], [2.625, 10.281, 17.572], [0.201, 5.038, 17.6], [6.417, 12.212, 17.674], [5.175, 3.257, 17.647], [5.222, 9.483, 18.216], [2.693, 4.178, 18.292], [7.724, 2.431, 18.354], [6.448, 5.936, 18.415], [3.857, 0.591, 18.44], [1.442, 7.696, 18.479], [0.176, 11.176, 18.562], [4.542, 11.166, 19.888], [0.814, 9.415, 20.033], [5.83, 7.744, 19.828], [3.278, 2.411, 19.885], [8.314, 0.662, 19.951], [2.073, 5.904, 19.906], [7.063, 4.142, 19.917], [2.064, 12.083, 20.72], [7.043, 10.337, 20.704], [3.34, 8.557, 20.694], [0.817, 3.288, 20.699], [5.783, 1.499, 20.696], [8.298, 6.791, 20.689], [4.568, 5.052, 20.677], [4.55, 11.216, 22.98], [0.824, 9.438, 22.994], [5.793, 7.67, 22.942], [3.31, 2.389, 22.945], [8.31, 0.626, 22.993], [2.087, 5.917, 22.972], [7.045, 4.138, 22.966], [2.052, 12.078, 23.783], [7.044, 10.35, 23.742], [3.341, 8.572, 23.825], [0.812, 3.298, 23.726], [5.812, 1.477, 23.719], [8.302, 6.752, 23.696], [4.555, 5.043, 23.781]]}, "structure_relaxed_in_r2scan": {"lattice_angstrom": [[8.74, 0.0, 0.0], [0.0, 12.361, 0.0], [-0.683, -4.362, 41.106]], "species": ["Si", "Si", "Si", "Si", "Si", "Si", "Si", "Er", "Er", "Er", "Er", "Er", "Er", "Er", "Sb", "Er", "Sb", "Er", "Er", "Er", "Sb", "Al", "Sb", "Sb", "Er", "Al", "Al", "Sb", "Sb", "Al", "Sb", "Sb", "Al", "Sb", "Sb", "Al", "Sb", "Sb", "Al", "Al", "Al", "Al", "Al", "Al", "Al", "Sb", "Sb", "Sb", "Sb", "Al", "Al", "Al", "Al", "Sb", "Sb", "Sb", "Sb", "Al", "Al", "Al", "Al", "Sb", "Sb", "Sb", "Sb", "Al", "Al", "Al", "Al", "Sb", "Sb", "Sb", "Sb", "Al", "Al", "Al", "Al", "Sb", "Sb", "Sb", "Sb", "Al", "Al", "Al", "Al", "Sb", "Sb", "Sb", "Sb", "Sb", "Al", "Al", "Sb", "Al", "Sb", "Al", "Sb", "Al", "Sb", "Sb", "Al", "Al", "Sb", "Al", "Sb", "Sb", "Al", "Sb", "Al", "Al", "Sb", "Al", "Sb", "Al", "Er", "Er", "Sb", "Sb", "Sb", "Al", "Sb", "Er", "Er", "Er", "Sb", "Al", "Al", "Er", "Er", "Er", "Er", "Er", "Er", "Er", "Si", "Si", "Si", "Si", "Si", "Si", "Si", "Si", "Si", "Si", "Si", "Si", "Si", "Si", "Er", "Er", "Er", "Er", "Er", "Er", "Er", "Er", "Er", "Er", "Er", "Er", "Er", "Er", "Si", "Si", "Si", "Si", "Si", "Si", "Si"], "cartesian_positions_angstrom": [[8.305, 0.477, -16.044], [5.858, 7.568, -16.007], [2.082, 5.889, -16.011], [3.408, 2.324, -15.895], [0.878, 9.404, -15.907], [7.115, 4.127, -15.827], [4.615, 11.132, -15.859], [2.094, 12.053, -15.347], [4.561, 4.978, -15.265], [7.065, 10.158, -15.272], [0.817, 3.022, -15.213], [5.929, 1.463, -15.161], [3.372, 8.426, -15.158], [8.4, 6.809, -15.077], [1.365, 4.806, -12.93], [4.732, 10.973, -12.69], [6.662, 8.312, -12.601], [3.553, 2.776, -12.671], [0.446, 10.116, -12.619], [6.92, 4.678, -12.687], [2.119, 0.232, -12.506], [3.984, 6.027, -12.516], [2.756, 8.396, -12.18], [6.361, 1.533, -12.11], [0.271, 1.468, -10.641], [6.663, 9.26, -9.973], [2.194, 3.481, -10.052], [4.408, 4.965, -9.953], [8.493, 4.715, -9.927], [6.307, 3.083, -9.842], [4.544, 10.903, -9.719], [0.067, 10.846, -9.69], [2.382, 9.395, -9.714], [2.229, 1.692, -7.772], [6.575, 7.773, -7.701], [8.658, 6.132, -7.659], [2.131, 7.689, -7.665], [6.559, 1.555, -7.653], [4.372, 12.402, -7.602], [4.384, 6.274, -7.589], [0.086, 0.07, -7.553], [2.185, 3.09, -5.463], [2.185, 9.27, -5.463], [6.555, 3.09, -5.463], [6.555, 9.27, -5.463], [0.0, 10.816, -5.463], [0.0, 4.635, -5.463], [4.37, 10.816, -5.463], [4.37, 4.635, -5.463], [4.37, 6.18, -3.278], [4.37, 0.0, -3.278], [0.0, 6.18, -3.278], [0.0, 0.0, -3.278], [2.185, 1.545, -3.278], [2.185, 7.725, -3.278], [6.555, 1.545, -3.278], [6.555, 7.725, -3.278], [6.555, 9.27, -1.092], [6.555, 3.09, -1.092], [2.185, 9.27, -1.092], [2.185, 3.09, -1.092], [4.37, 4.635, -1.092], [4.37, 10.816, -1.092], [0.0, 4.635, -1.092], [0.0, 10.816, -1.092], [0.0, 0.0, 1.092], [0.0, 6.18, 1.092], [4.37, 0.0, 1.092], [4.37, 6.18, 1.092], [6.555, 7.725, 1.092], [6.555, 1.545, 1.092], [2.185, 7.725, 1.092], [2.185, 1.545, 1.092], [2.185, 3.09, 3.278], [2.185, 9.27, 3.278], [6.555, 3.09, 3.278], [6.555, 9.27, 3.278], [0.0, 10.816, 3.278], [0.0, 4.635, 3.278], [4.37, 10.816, 3.278], [4.37, 4.635, 3.278], [4.37, 6.18, 5.463], [4.37, 0.0, 5.463], [0.0, 6.18, 5.463], [0.0, 0.0, 5.463], [2.185, 1.545, 5.463], [2.185, 7.725, 5.463], [6.555, 1.545, 5.463], [6.555, 7.725, 5.463], [8.761, 10.742, 7.548], [2.21, 3.137, 7.617], [6.574, 3.151, 7.61], [4.397, 4.656, 7.631], [6.549, 9.246, 7.67], [4.367, 10.805, 7.692], [2.219, 9.208, 7.723], [0.034, 4.698, 7.718], [8.697, 0.081, 9.563], [2.159, 1.569, 9.761], [6.529, 1.596, 9.748], [4.368, 0.037, 9.859], [4.372, 6.079, 9.893], [6.571, 7.693, 9.907], [0.06, 6.217, 9.983], [2.295, 7.748, 10.03], [0.042, 10.804, 11.566], [2.062, 3.069, 11.966], [4.374, 4.408, 12.062], [6.49, 9.467, 12.005], [3.824, 8.614, 12.177], [8.579, 4.635, 12.212], [6.559, 2.67, 12.234], [4.371, 11.264, 12.315], [8.101, 0.562, 13.024], [5.857, 6.721, 13.296], [1.78, 10.652, 14.018], [1.793, 1.5, 14.127], [8.152, 8.45, 14.331], [3.161, 7.914, 14.73], [8.585, 5.808, 14.757], [5.019, 2.226, 14.93], [2.876, 4.478, 15.022], [7.908, 2.748, 15.092], [5.442, 9.988, 15.082], [8.145, 11.82, 15.472], [3.77, 12.423, 15.887], [6.209, 5.361, 15.95], [1.361, 1.36, 17.461], [7.717, 8.528, 17.468], [3.956, 6.823, 17.507], [2.629, 10.246, 17.549], [0.155, 4.992, 17.615], [6.407, 12.179, 17.718], [5.17, 3.224, 17.712], [5.211, 9.455, 18.238], [2.668, 4.156, 18.227], [7.715, 2.395, 18.376], [6.425, 5.904, 18.405], [3.846, 0.562, 18.432], [1.418, 7.668, 18.416], [0.173, 11.129, 18.522], [4.525, 11.144, 19.905], [0.797, 9.385, 20.0], [5.812, 7.711, 19.837], [3.249, 2.37, 19.869], [8.301, 0.615, 19.946], [2.053, 5.884, 19.88], [7.043, 4.125, 19.943], [2.039, 12.042, 20.67], [7.04, 10.317, 20.646], [3.314, 8.525, 20.624], [0.801, 3.274, 20.632], [5.764, 1.462, 20.64], [8.29, 6.757, 20.601], [4.537, 5.03, 20.604], [4.546, 11.187, 22.908], [0.798, 9.407, 22.917], [5.793, 7.659, 22.855], [3.293, 2.372, 22.844], [8.294, 0.594, 22.931], [2.059, 5.886, 22.879], [7.032, 4.118, 22.882], [2.038, 12.053, 23.65], [7.029, 10.311, 23.602], [3.329, 8.55, 23.624], [0.798, 3.26, 23.59], [5.791, 1.458, 23.599], [8.276, 6.731, 23.55], [4.538, 5.001, 23.617]]}}, {"contact_face": "(110)", "contact_strains_percent": [-0.2, -4.6], "area_angstrom2": 81.0, "formula": "Al34Er31Sb37Si24", "electron_barrier_eV": 0.83, "hole_barrier_eV": 0.74, "interface_energy_J_per_m2": 0.56, "k_mesh": [4, 4, 1], "largest_force_eV_per_angstrom": 0.087, "relaxation_settled": true, "thickest_mixed_layer_angstrom": 0.9, "contact_atoms": 55, "contact_atoms_over_3.6_angstrom_from_the_semiconductors": 36, "structure_from_the_learned_potential": {"lattice_angstrom": [[4.37, 6.18, 0.0], [-8.74, 6.18, 0.0], [0.202, -3.647, 40.374]], "species": ["Si", "Si", "Si", "Si", "Si", "Si", "Si", "Si", "Er", "Er", "Er", "Er", "Al", "Er", "Er", "Er", "Sb", "Al", "Al", "Sb", "Sb", "Sb", "Sb", "Sb", "Al", "Al", "Al", "Al", "Al", "Sb", "Sb", "Al", "Sb", "Al", "Al", "Al", "Sb", "Sb", "Sb", "Al", "Al", "Al", "Sb", "Sb", "Sb", "Al", "Al", "Al", "Sb", "Sb", "Sb", "Al", "Al", "Al", "Sb", "Sb", "Sb", "Al", "Al", "Al", "Sb", "Sb", "Sb", "Al", "Al", "Al", "Sb", "Sb", "Sb", "Sb", "Sb", "Al", "Al", "Al", "Sb", "Sb", "Al", "Al", "Sb", "Al", "Sb", "Sb", "Al", "Sb", "Sb", "Sb", "Er", "Er", "Er", "Er", "Er", "Er", "Er", "Er", "Si", "Si", "Si", "Si", "Si", "Si", "Si", "Si", "Er", "Er", "Er", "Er", "Er", "Er", "Er", "Er", "Si", "Si", "Si", "Si", "Si", "Si", "Si", "Si", "Er", "Er", "Er", "Er", "Er", "Er", "Er", "Er"], "cartesian_positions_angstrom": [[0.94, 7.259, -16.399], [-3.393, 10.377, -16.278], [-1.301, 4.184, -16.313], [-5.553, 7.288, -16.255], [0.975, 4.822, -15.887], [-1.18, 1.86, -15.794], [-3.346, 8.046, -15.623], [-5.474, 4.906, -15.601], [-7.844, 6.549, -14.69], [-1.152, 6.531, -14.594], [-5.614, 9.687, -14.534], [-3.406, 3.167, -14.414], [1.952, 6.309, -14.114], [-0.149, 3.563, -13.477], [-4.36, 6.432, -13.316], [-2.468, 9.878, -13.322], [-6.746, 7.852, -12.136], [4.04, 5.874, -12.059], [0.359, 6.234, -11.886], [-2.037, 1.815, -11.715], [-1.979, 7.436, -11.683], [-4.399, 4.853, -10.185], [-4.367, 10.664, -9.804], [0.099, 4.614, -9.754], [-6.576, 9.137, -9.773], [-2.027, 9.294, -9.754], [-2.258, 3.348, -9.606], [-4.37, 6.116, -7.755], [-4.39, 12.329, -7.663], [-2.188, 7.708, -7.626], [-2.171, 1.575, -7.625], [0.025, 6.223, -7.607], [-6.553, 7.637, -7.608], [-2.185, 9.27, -5.463], [-6.555, 9.27, -5.463], [-2.185, 3.09, -5.463], [-4.37, 4.635, -5.463], [-4.37, 10.816, -5.463], [0.0, 4.635, -5.463], [-4.37, 6.18, -3.278], [-4.37, 12.361, -3.278], [0.0, 6.18, -3.278], [-2.185, 7.725, -3.278], [-6.555, 7.725, -3.278], [2.185, 7.725, -3.278], [-2.185, 9.27, -1.092], [-6.555, 9.27, -1.092], [-2.185, 3.09, -1.092], [-4.37, 4.635, -1.092], [-4.37, 10.816, -1.092], [0.0, 4.635, -1.092], [-4.37, 6.18, 1.092], [-8.74, 6.18, 1.092], [0.0, 6.18, 1.092], [-2.185, 7.725, 1.092], [-6.555, 7.725, 1.092], [2.185, 7.725, 1.092], [-2.185, 9.27, 3.278], [-6.555, 9.27, 3.278], [-2.185, 3.09, 3.278], [-4.37, 4.635, 3.278], [-4.37, 10.816, 3.278], [0.0, 4.635, 3.278], [-4.37, 6.18, 5.463], [-8.74, 6.18, 5.463], [0.0, 6.18, 5.463], [-2.185, 7.725, 5.463], [-6.555, 7.725, 5.463], [2.185, 7.725, 5.463], [0.02, 4.563, 7.569], [-4.373, 4.588, 7.608], [-6.525, 9.253, 7.626], [-2.235, 9.33, 7.636], [-2.208, 3.06, 7.682], [-4.413, 10.876, 7.722], [-2.106, 7.53, 9.636], [0.22, 6.19, 9.649], [-0.18, 0.312, 9.725], [-6.451, 7.589, 9.755], [-4.298, 6.019, 9.828], [-2.292, 1.878, 10.061], [0.136, 4.297, 11.537], [-6.322, 9.259, 11.81], [3.712, 5.705, 12.244], [-4.056, 4.997, 12.298], [-1.799, 8.13, 12.378], [-1.757, 3.195, 13.448], [-6.37, 6.567, 13.567], [0.51, 6.491, 13.58], [-4.03, 9.538, 13.796], [1.455, 3.452, 14.735], [-0.715, 9.63, 14.768], [-2.95, 6.486, 14.772], [3.685, 6.506, 15.053], [-0.824, 5.02, 15.838], [1.399, 8.114, 15.872], [-5.22, 8.06, 15.939], [-2.931, 11.158, 15.963], [1.408, 5.726, 16.51], [-0.723, 2.71, 16.517], [-2.921, 8.797, 16.528], [-5.092, 5.722, 16.537], [-0.789, 7.326, 17.706], [-5.177, 10.394, 17.714], [-2.973, 4.239, 17.717], [-7.355, 7.324, 17.735], [0.237, 4.289, 18.794], [-4.132, 7.355, 18.8], [2.431, 7.369, 18.768], [-1.944, 10.44, 18.804], [-6.383, 8.944, 19.996], [-2.0, 5.874, 20.008], [-4.2, 12.029, 19.997], [0.183, 8.961, 20.006], [-4.124, 9.662, 20.574], [0.251, 6.604, 20.59], [-6.311, 6.572, 20.574], [-1.944, 3.51, 20.588], [-1.987, 8.181, 21.816], [2.36, 5.085, 21.764], [-4.172, 5.096, 21.81], [0.161, 1.985, 21.761], [-0.958, 5.144, 22.9], [-5.335, 8.202, 22.834], [1.214, 8.24, 22.898], [-3.14, 11.266, 22.838]]}, "structure_relaxed_in_r2scan": {"lattice_angstrom": [[4.37, 6.18, 0.0], [-8.74, 6.18, 0.0], [0.278, -3.681, 40.08]], "species": ["Si", "Si", "Si", "Si", "Si", "Si", "Si", "Si", "Er", "Er", "Er", "Er", "Al", "Er", "Er", "Er", "Sb", "Al", "Al", "Sb", "Sb", "Sb", "Sb", "Sb", "Al", "Al", "Al", "Al", "Al", "Sb", "Sb", "Al", "Sb", "Al", "Al", "Al", "Sb", "Sb", "Sb", "Al", "Al", "Al", "Sb", "Sb", "Sb", "Al", "Al", "Al", "Sb", "Sb", "Sb", "Al", "Al", "Al", "Sb", "Sb", "Sb", "Al", "Al", "Al", "Sb", "Sb", "Sb", "Al", "Al", "Al", "Sb", "Sb", "Sb", "Sb", "Sb", "Al", "Al", "Al", "Sb", "Sb", "Al", "Al", "Sb", "Al", "Sb", "Sb", "Al", "Sb", "Sb", "Sb", "Er", "Er", "Er", "Er", "Er", "Er", "Er", "Er", "Si", "Si", "Si", "Si", "Si", "Si", "Si", "Si", "Er", "Er", "Er", "Er", "Er", "Er", "Er", "Er", "Si", "Si", "Si", "Si", "Si", "Si", "Si", "Si", "Er", "Er", "Er", "Er", "Er", "Er", "Er", "Er"], "cartesian_positions_angstrom": [[0.846, 7.33, -16.37], [-3.446, 10.45, -16.204], [-1.361, 4.199, -16.221], [-5.637, 7.269, -16.135], [0.924, 4.843, -15.869], [-1.2, 1.864, -15.687], [-3.405, 8.053, -15.528], [-5.508, 4.896, -15.444], [-7.95, 6.554, -14.453], [-1.164, 6.56, -14.547], [-5.651, 9.712, -14.606], [-3.443, 3.113, -14.292], [1.938, 6.283, -14.155], [-0.028, 3.632, -13.424], [-4.35, 6.446, -13.254], [-2.583, 9.86, -13.301], [-6.519, 8.058, -12.158], [3.43, 5.186, -12.187], [0.449, 6.235, -11.912], [-1.795, 1.713, -11.811], [-1.85, 7.511, -11.728], [-4.372, 4.832, -10.19], [-4.351, 10.7, -9.774], [0.126, 4.63, -9.754], [-6.522, 9.154, -9.72], [-2.028, 9.315, -9.753], [-2.213, 3.292, -9.716], [-4.348, 6.1, -7.766], [-4.394, 12.355, -7.656], [-2.182, 7.715, -7.628], [-2.17, 1.599, -7.641], [0.034, 6.23, -7.614], [-6.54, 7.621, -7.582], [-2.185, 9.27, -5.463], [-6.555, 9.27, -5.463], [-2.185, 3.09, -5.463], [-4.37, 4.635, -5.463], [-4.37, 10.816, -5.463], [0.0, 4.635, -5.463], [-4.37, 6.18, -3.278], [-4.37, 12.361, -3.278], [0.0, 6.18, -3.278], [-2.185, 7.725, -3.278], [-6.555, 7.725, -3.278], [2.185, 7.725, -3.278], [-2.185, 9.27, -1.092], [-6.555, 9.27, -1.092], [-2.185, 3.09, -1.092], [-4.37, 4.635, -1.092], [-4.37, 10.816, -1.092], [0.0, 4.635, -1.092], [-4.37, 6.18, 1.092], [-8.74, 6.18, 1.092], [0.0, 6.18, 1.092], [-2.185, 7.725, 1.092], [-6.555, 7.725, 1.092], [2.185, 7.725, 1.092], [-2.185, 9.27, 3.278], [-6.555, 9.27, 3.278], [-2.185, 3.09, 3.278], [-4.37, 4.635, 3.278], [-4.37, 10.816, 3.278], [0.0, 4.635, 3.278], [-4.37, 6.18, 5.463], [-8.74, 6.18, 5.463], [0.0, 6.18, 5.463], [-2.185, 7.725, 5.463], [-6.555, 7.725, 5.463], [2.185, 7.725, 5.463], [0.02, 4.585, 7.585], [-4.359, 4.606, 7.619], [-6.528, 9.251, 7.634], [-2.208, 9.32, 7.669], [-2.202, 3.064, 7.685], [-4.404, 10.87, 7.722], [-2.116, 7.541, 9.723], [0.214, 6.201, 9.684], [-0.206, 0.29, 9.765], [-6.471, 7.573, 9.746], [-4.313, 6.014, 9.878], [-2.303, 1.895, 10.071], [0.172, 4.296, 11.558], [-6.303, 9.233, 11.811], [3.671, 5.633, 12.267], [-4.176, 5.076, 12.368], [-1.742, 8.024, 12.484], [-1.813, 3.309, 13.439], [-6.422, 6.61, 13.58], [0.548, 6.467, 13.585], [-3.995, 9.491, 13.77], [1.438, 3.445, 14.696], [-0.741, 9.667, 14.761], [-2.984, 6.477, 14.764], [3.672, 6.554, 15.001], [-0.836, 5.029, 15.759], [1.387, 8.136, 15.804], [-5.235, 8.077, 15.87], [-2.966, 11.166, 15.903], [1.429, 5.726, 16.471], [-0.719, 2.714, 16.498], [-2.913, 8.789, 16.499], [-5.094, 5.719, 16.517], [-0.792, 7.324, 17.623], [-5.171, 10.396, 17.627], [-2.977, 4.258, 17.639], [-7.36, 7.339, 17.65], [0.236, 4.292, 18.712], [-4.138, 7.355, 18.713], [2.427, 7.374, 18.69], [-1.944, 10.44, 18.708], [-6.391, 8.954, 19.849], [-2.011, 5.883, 19.872], [-4.199, 12.03, 19.849], [0.174, 8.968, 19.865], [-4.096, 9.644, 20.465], [0.27, 6.602, 20.5], [-6.291, 6.56, 20.468], [-1.948, 3.509, 20.489], [-1.971, 8.185, 21.638], [2.388, 5.085, 21.608], [-4.174, 5.082, 21.665], [0.167, 1.978, 21.572], [-0.955, 5.147, 22.732], [-5.303, 8.205, 22.649], [1.229, 8.219, 22.759], [-3.111, 11.222, 22.677]]}}], "notes_on_the_results": {"notes": ["in cell 2 the two interfaces together are rich in the semiconductor's anions, as the search could choose among a face's endings and add atoms; a real contact with fewer to draw on could have another barrier", "in 2 of its 3 cells the two crystals have mixed, so the interface isn't abrupt: the barrier there is that of the mixed layer found, and not of the contact's own crystal and face, and the interface energy includes the heat of that reaction, as far as this thin cell and short search let it go", "the search could add or remove atoms at the chemical potentials given, as if from a reservoir, and the interface energy includes what that gained; had the two crystals been their only source, with pure elements left over, the same cells would give 1.22 J/m², or less if those elements reacted in turn"]}, "run_times": ["structure search with the learned potential PET-MAD, 3 runs (126 to 169 atoms): 667 to 813 s each on 16 vCPUs (AMD EPYC).", "r²SCAN relaxation in our DFT code, 3 runs (126 to 169 atoms): 294 to 688 s each on 16 vCPUs (AMD EPYC, Intel Xeon).", "r²SCAN single point in our DFT code (168 atoms): 1,182 s on 16 vCPUs (AMD EPYC).", "r²SCAN single point in our DFT code, 2 runs (126 to 169 atoms): 173 to 252 s each on 16 vCPUs (AMD EPYC)."]}